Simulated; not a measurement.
{"series": "Guests making the same hops into vacancies of amorphous Mo₂C, in which only the guest changes", "guest": "W", "host": "amorphous Mo₂C", "what": "One W atom on a site of Mo, hopping into a vacancy of that site's element beside it. A real glass needn't diffuse by vacancies, which can close up, above all when it's warm.", "method": "Plane-wave PAW DFT in our DFT code, in neutral cells at the host's own lattice, with a Gaussian smearing of 0.1 eV and no vibrational terms. r²SCAN relaxed the atoms to about 0.025 eV/Å, and ran climbing-image elastic bands to 0.06, at the one k-point (¼, ¼, ¼) and without the program's default test that a top has only one unstable direction. Its energies are single points with a search for lower electronic states, on a shifted 2×2×2 mesh, with a smooth cutoff centred on 510 eV, and are extrapolated to no smearing. PBEsol and RPBE have the same structures, scaled to the host's volume in that functional, with no relaxation or search of their own, so a very low barrier can come out negative. They start from r²SCAN's state, or for a foreign guest from V to Ni afresh, with a moment on it.", "search": "The learned potential PET-MAD-S 1.6 tried 24 random vacancies, each with up to three of its nearest like atoms. 24 stayed open at both ends of a hop with a barrier, and each took its easiest such hop. r²SCAN ran 12 of them for the host's own atom, and these are among those that it confirmed. So they aren't a fair sample of all its sites, and probably favour that atom over a guest. A guest starts from that atom's band. The potential also relaxed three bowed paths for it, and r²SCAN ran the lowest that went another way, if that was about as low. Other neighbours' hops, and the vacancy's way back round the guest, weren't tried.", "definitions": "The substitution energy is that of exchanging a host atom for the guest, with both elements as reservoirs. It and the binding count from any lower state to which the host relaxed once its atom was put back (host_settled_by_eV). A vacancy's formation energy is against its own element too. The binding is positive where the guest makes the vacancy cheaper to form. The barrier is the path's top over its start. The activation over the host's own atom is the guest's barrier, less that atom's on the same hop and less the binding. An element's reference is its crystal, relaxed in each functional: body-centred cubic W; body-centred cubic Mo. A rate is (kT/h) exp(−barrier/kT), with that prefactor assumed, for a guest that is already at the start. It ignores the hop back, and so is no rate of diffusion. Neighbours lie within 0.45 Å of the sum of the two covalent radii. Charges and volumes are Bader's, and are null where the program warned of unstable basins at or beside the guest, and for Be, whose charges proved erratic. Moments are Hirshfeld's, and in a host that is otherwise no magnet a small one on the cell alone may be an artefact. atoms_near lists those within 3.6 Å of the guest, by their x, y and z from it in Å. band is at the one k-point, and gives each image's distance of the guest from its start in Å, and its energy in eV. Of the other bands, an unfinished one was usually stopped as too high, so its top is no saddle, and one to no well ends under 0.05 eV below its top. band's_warnings are the program's own codes. estimated_change_at_a_relaxed_volume_eV comes from the pressures and the bulk modulus, and isn't included in any value.", "lab_check": "This sort of host hasn't been checked. In metallic glasses, changes between guests in the main method's mean activation over the host's own atom missed those in measured activation energies of diffusion by 105% of their size.", "known_errors": "Sites differ, and one guest's barriers in one host scatter by a median 60% of their mean. A missed path leaves a barrier too high. Twice as many bowed paths from another seed moved 48 barriers by a mean of 0.000 eV (0.0% of their mean size). Going from the one k-point to the mesh moved 1309 barriers of voids and vacancies by a mean of 0.05 eV (5% of their mean size), and a 3×3×3 mesh then moved 16 voids' barriers by a mean of 0.02 eV (1% of their mean size). VASP's r²SCAN, on the same structures, differed from 23 barriers by a mean of 0.005 eV (0.5% of their mean size). The test of a top's order left 13 voids' barriers unchanged, 12 of them in metallic glasses. Three more, in trial cells of nitrides, gave no comparison, as the repeat found a lower start. No larger cell was tried.", "the_host": {"cells": "3 periodic cells with no surface, chosen from four or five for a low energy and no strong Bragg peak, though so small a cell can be partly ordered or demixed. Learned potentials quenched them from the melt (NEP89, under 1 GPa, at about 40 and 200 K/ps). The learned PET-MAD-S 1.6 annealed each briefly and kept whichever of 470 or more local disturbances, swaps of unlike atoms among them, lowered it, and r²SCAN relaxed it to about zero stress. Such a glass can still settle further, and a deposited film can be more porous, less pure or crystalline.", "atoms_in_a_cell": {"C": 36, "Mo": 72}, "in_r²SCAN_without_spin": {"density_g_cm3": 9.02, "one_cell's_rough_bulk_modulus_GPa": 280, "states_at_the_Fermi_level_per_eV_and_atom": 0.53, "mean_Bader_charges_e": {"C": -1.48, "Mo": 0.74}}}, "over_the_hops": {"on_Mo_sites": {"substitution_energy_eV": {"count": 4, "mean": {"r²SCAN": 0.19, "PBEsol": 0.17, "RPBE": 0.17}, "r²SCAN's_range": [0.15, 0.26], "r²SCAN's_standard_error": 0.02, "methods'_agreement_beyond_0.05_eV": {"on_each_member's_sign": {"agree": 4, "disagree": 0}, "on_each_pair's_order": {"agree": 3, "disagree": 0, "too_close_to_tell": 3}}}, "binding_to_the_vacancy_eV": {"count": 4, "mean": {"r²SCAN": -0.03, "PBEsol": -0.02, "RPBE": -0.02}, "r²SCAN's_range": [-0.09, 0.03], "r²SCAN's_standard_error": 0.03, "methods'_agreement_beyond_0.05_eV": {"on_each_member's_sign": {"agree": 1, "disagree": 0, "too_close_to_tell": 3}, "on_each_pair's_order": {"agree": 2, "disagree": 0, "too_close_to_tell": 4}}}, "barrier_eV": {"count": 4, "mean": {"r²SCAN": 1.04, "PBEsol": 0.93, "RPBE": 0.97}, "r²SCAN's_range": [0.42, 1.9], "r²SCAN's_standard_error": 0.31, "methods'_agreement_beyond_0.05_eV": {"on_each_member's_sign": {"agree": 4, "disagree": 0}, "on_each_pair's_order": {"agree": 5, "disagree": 0, "too_close_to_tell": 1}}}, "activation_over_the_host's_own_atom_eV": {"count": 4, "mean": {"r²SCAN": 0.21, "PBEsol": 0.15, "RPBE": 0.17}, "r²SCAN's_range": [0.15, 0.3], "r²SCAN's_standard_error": 0.04, "methods'_agreement_beyond_0.05_eV": {"on_each_member's_sign": {"agree": 4, "disagree": 0}, "on_each_pair's_order": {"agree": 4, "disagree": 0, "too_close_to_tell": 2}}}}}, "hops": [{"hop": 1, "cell": 1, "between_sites_of": "Mo", "barrier_eV": {"r²SCAN": 0.42, "PBEsol": 0.29, "RPBE": 0.39}, "end_over_start_eV": {"r²SCAN": -0.1, "PBEsol": -0.36, "RPBE": -0.11}, "substitution_energy_eV": {"r²SCAN": 0.15, "PBEsol": 0.13, "RPBE": 0.13}, "binding_to_the_vacancy_eV": {"r²SCAN": -0.05, "PBEsol": -0.03, "RPBE": -0.02}, "activation_over_the_host's_own_atom_eV": {"r²SCAN": 0.15, "PBEsol": 0.07, "RPBE": 0.08}, "barrier_of_the_host's_own_atom_eV": {"r²SCAN": 0.32, "PBEsol": 0.25, "RPBE": 0.34}, "vacancy's_formation_energy_with_no_guest_eV": {"r²SCAN": 1.56, "PBEsol": 1.97, "RPBE": 1.5}, "log10_of_the_hop's_rate_per_s": {"100 °C": {"r²SCAN": 7.3, "PBEsol": 8.9, "RPBE": 7.6, "spread": 1.6}, "400 °C": {"r²SCAN": 10.0, "PBEsol": 11.0, "RPBE": 10.2, "spread": 1.0}}, "in_r²SCAN": {"with_no_vacancy": {"distance_from_the_site_Å": 0.0, "neighbours": {"C": {"count": 2, "shortest_Å": 2.18, "mean_Å": 2.23}, "Mo": {"count": 10, "shortest_Å": 2.62, "mean_Å": 2.87}}, "charge_e": 0.37, "volume_Å³": 15.8, "moment_μB": 0.0}, "at_the_start": {"neighbours": {"C": {"count": 2, "shortest_Å": 2.07, "mean_Å": 2.12}, "Mo": {"count": 9, "shortest_Å": 2.65, "mean_Å": 2.88}}, "charge_e": 0.55, "volume_Å³": 16.7, "moment_μB": 0.0, "atoms_near": "C 0.74 1.01 1.65; C -1.97 -0.84 -0.31; Mo 2.07 -1.65 -0.05; Mo -0.03 1.81 -2.03; Mo -0.65 -2.67 0.35; Mo 0.53 -1.14 2.48; Mo -1.62 -0.46 -2.30; Mo 1.90 2.17 -0.02; Mo 1.82 -0.23 -2.29; Mo -2.40 -0.60 1.70; Mo 2.71 0.33 1.93; C -1.53 2.86 -0.95"}, "at_the_top": {"neighbours": {"C": {"count": 3, "shortest_Å": 2.02, "mean_Å": 2.13}, "Mo": {"count": 12, "shortest_Å": 2.72, "mean_Å": 3.21}}, "charge_e": 1.09, "volume_Å³": 15.5, "moment_μB": 0.0, "atoms_near": "C 1.65 -0.26 1.13; C -0.68 1.58 -1.33; C -1.09 -1.83 -0.59; Mo 0.84 0.56 -2.52; Mo -1.72 -1.92 1.31; Mo 2.73 0.91 -0.50; C -2.13 1.49 1.36; Mo 0.55 2.88 -0.34; Mo -0.72 -1.64 -2.54; Mo 1.98 1.85 1.78; Mo -2.21 0.67 -2.30; Mo 1.25 -2.37 1.92; Mo 0.83 0.04 3.28; C -0.49 -1.64 3.08; Mo -2.28 2.72 -0.27; Mo -1.93 0.21 3.00; Mo -0.73 2.66 2.28"}, "moving_most_across_the_top": "the guest", "at_the_end": {"neighbours": {"C": {"count": 3, "shortest_Å": 2.05, "mean_Å": 2.15}, "Mo": {"count": 13, "shortest_Å": 2.78, "mean_Å": 3.15}}, "charge_e": 0.93, "volume_Å³": 16.1, "moment_μB": 0.0}, "jump_Å": 2.13, "neighbours_left_behind": 5, "other_atoms_that_moved_over_1_Å": [], "band": [[0.0, 0.0], [0.1, 0.1], [0.6, 0.41], [1.1, 0.21], [1.5, 0.42], [2.0, 0.25], [-0.21]], "moved_with_spin": false, "rise_in_the_cell's_pressure_from_start_to_top_GPa": -0.76, "estimated_change_at_a_relaxed_volume_eV": {"barrier": -0.03}}}, {"hop": 2, "cell": 1, "between_sites_of": "Mo", "barrier_eV": {"r²SCAN": 1.9, "PBEsol": 1.82, "RPBE": 1.87}, "end_over_start_eV": {"r²SCAN": 0.18, "PBEsol": 0.04, "RPBE": 0.17}, "substitution_energy_eV": {"r²SCAN": 0.18, "PBEsol": 0.16, "RPBE": 0.16}, "binding_to_the_vacancy_eV": {"r²SCAN": 0.03, "PBEsol": 0.03, "RPBE": 0.04}, "activation_over_the_host's_own_atom_eV": {"r²SCAN": 0.3, "PBEsol": 0.23, "RPBE": 0.26}, "barrier_of_the_host's_own_atom_eV": {"r²SCAN": 1.57, "PBEsol": 1.57, "RPBE": 1.57}, "vacancy's_formation_energy_with_no_guest_eV": {"r²SCAN": 2.3, "PBEsol": 2.8, "RPBE": 2.22}, "log10_of_the_hop's_rate_per_s": {"100 °C": {"r²SCAN": -12.7, "PBEsol": -11.7, "RPBE": -12.3, "spread": 1.0}, "400 °C": {"r²SCAN": -1.1, "PBEsol": -0.5, "RPBE": -0.8, "spread": 0.6}}, "in_r²SCAN": {"with_no_vacancy": {"distance_from_the_site_Å": 0.0, "neighbours": {"C": {"count": 4, "shortest_Å": 2.11, "mean_Å": 2.2}, "Mo": {"count": 12, "shortest_Å": 2.71, "mean_Å": 3.0}}, "charge_e": 0.94, "volume_Å³": 13.5, "moment_μB": 0.0}, "at_the_start": {"neighbours": {"C": {"count": 4, "shortest_Å": 2.08, "mean_Å": 2.14}, "Mo": {"count": 11, "shortest_Å": 2.83, "mean_Å": 3.03}}, "charge_e": 1.12, "volume_Å³": 13.6, "moment_μB": 0.0, "atoms_near": "C -0.74 1.84 -0.63; C -1.04 -0.21 1.80; C 1.76 -0.46 1.08; C -0.17 -0.64 -2.19; Mo -0.71 -2.49 -1.13; Mo 1.31 2.50 0.25; Mo -1.30 2.10 1.42; Mo -2.11 -0.13 -1.91; Mo -2.87 -0.20 0.65; Mo 2.91 0.35 -0.54; Mo 1.82 -2.41 -0.09; Mo 0.65 0.99 2.79; Mo 0.66 -1.73 2.45; C 0.02 -3.24 0.90; Mo 1.66 -1.32 -2.62; Mo -1.84 -2.44 1.71"}, "at_the_top": {"neighbours": {"C": {"count": 4, "shortest_Å": 2.02, "mean_Å": 2.32}, "Mo": {"count": 11, "shortest_Å": 2.75, "mean_Å": 3.19}}, "charge_e": 1.11, "volume_Å³": 16.0, "moment_μB": 0.0, "atoms_near": "C -1.82 0.80 0.36; C -0.69 -1.63 -1.29; C 1.95 1.34 -0.30; C 1.35 -1.11 2.05; Mo 1.25 1.91 1.53; Mo 2.71 -0.45 0.55; Mo -2.61 -0.93 -0.82; Mo 1.38 -2.04 -1.54; Mo -1.31 1.14 2.43; Mo -1.23 3.02 0.09; Mo -1.03 -3.13 0.22; C -0.66 1.12 -3.12; C -1.27 -1.01 3.10; Mo -0.88 -0.94 -3.25; Mo -2.38 1.58 -2.09; Mo -2.96 -0.85 1.81; Mo 1.60 -3.03 1.02"}, "moving_most_across_the_top": "the guest", "at_the_end": {"neighbours": {"C": {"count": 4, "shortest_Å": 2.07, "mean_Å": 2.15}, "Mo": {"count": 12, "shortest_Å": 2.88, "mean_Å": 3.1}}, "charge_e": 1.24, "volume_Å³": 14.4, "moment_μB": 0.0}, "jump_Å": 2.58, "neighbours_left_behind": 8, "other_atoms_that_moved_over_1_Å": [], "band": [[0.0, 0.0], [0.1, 0.13], [0.2, 0.38], [0.7, 1.38], [1.4], [0.91], [2.5, 0.24], [2.6, 0.14]], "moved_with_spin": false, "rise_in_the_cell's_pressure_from_start_to_top_GPa": -0.28, "estimated_change_at_a_relaxed_volume_eV": {"barrier": 0.0}}}, {"hop": 3, "cell": 2, "between_sites_of": "Mo", "barrier_eV": {"r²SCAN": 0.99, "PBEsol": 0.78, "RPBE": 0.91}, "end_over_start_eV": {"r²SCAN": -1.46, "PBEsol": -1.63, "RPBE": -1.41}, "substitution_energy_eV": {"r²SCAN": 0.26, "PBEsol": 0.24, "RPBE": 0.24}, "binding_to_the_vacancy_eV": {"r²SCAN": -0.09, "PBEsol": -0.07, "RPBE": -0.08}, "activation_over_the_host's_own_atom_eV": {"r²SCAN": 0.24, "PBEsol": 0.16, "RPBE": 0.21}, "barrier_of_the_host's_own_atom_eV": {"r²SCAN": 0.85, "PBEsol": 0.68, "RPBE": 0.78}, "vacancy's_formation_energy_with_no_guest_eV": {"r²SCAN": 2.46, "PBEsol": 2.88, "RPBE": 2.36}, "log10_of_the_hop's_rate_per_s": {"100 °C": {"r²SCAN": -0.5, "PBEsol": 2.4, "RPBE": 0.6, "spread": 2.9}, "400 °C": {"r²SCAN": 5.7, "PBEsol": 7.3, "RPBE": 6.3, "spread": 1.6}}, "in_r²SCAN": {"with_no_vacancy": {"distance_from_the_site_Å": 0.0, "neighbours": {"C": {"count": 2, "shortest_Å": 2.15, "mean_Å": 2.21}, "Mo": {"count": 10, "shortest_Å": 2.55, "mean_Å": 2.83}}, "charge_e": 0.41, "volume_Å³": 15.4, "moment_μB": 0.0}, "at_the_start": {"neighbours": {"C": {"count": 2, "shortest_Å": 2.17, "mean_Å": 2.21}, "Mo": {"count": 9, "shortest_Å": 2.52, "mean_Å": 2.83}}, "charge_e": 0.47, "volume_Å³": 17.2, "moment_μB": 0.0, "atoms_near": "C 2.17 0.11 0.04; C -0.42 -0.11 2.22; Mo -2.45 -0.31 0.53; Mo -0.03 2.28 -1.46; Mo 1.62 -0.81 2.05; Mo 1.62 1.93 1.26; Mo 1.90 -2.07 -0.31; Mo 1.86 -0.25 -2.24; Mo -0.98 2.00 1.93; Mo -1.05 -2.21 1.73; Mo -1.87 0.18 -2.37; C 0.09 0.87 -3.00; C 0.13 3.26 0.55; C -3.05 -1.13 -1.22"}, "at_the_top": {"neighbours": {"C": {"count": 3, "shortest_Å": 2.65, "mean_Å": 2.71}, "Mo": {"count": 8, "shortest_Å": 2.5, "mean_Å": 2.86}}, "charge_e": 0.43, "volume_Å³": 17.9, "moment_μB": 0.0, "atoms_near": "Mo 2.31 -0.80 0.51; C 2.10 1.46 0.71; C -0.39 -2.27 -1.48; C -2.70 0.29 -0.46; Mo -2.12 1.16 1.33; Mo 0.07 -2.73 0.54; Mo 2.00 1.15 -1.57; Mo -0.98 -0.85 2.57; Mo -1.79 1.69 -1.67; Mo 1.45 -1.64 -2.14; Mo 1.51 0.59 2.65; C -1.51 -0.04 -2.84; C 0.24 2.30 -2.26; C -0.43 1.27 3.12"}, "moving_most_across_the_top": "the guest", "at_the_end": {"neighbours": {"C": {"count": 3, "mean_Å": 2.15}, "Mo": {"count": 12, "shortest_Å": 2.79, "mean_Å": 3.07}}, "charge_e": 0.82, "volume_Å³": 16.6, "moment_μB": 0.0}, "jump_Å": 2.77, "neighbours_left_behind": 6, "other_atoms_that_moved_over_1_Å": [], "band": [[0.0, 0.0], [0.1, 0.06], [0.5, 0.38], [1.1, 0.66], [1.6, 0.97], [0.03], [2.5, -0.98], [2.7, -1.33], [2.8, -1.43]], "moved_with_spin": false, "rise_in_the_cell's_pressure_from_start_to_top_GPa": -1.07, "estimated_change_at_a_relaxed_volume_eV": {"barrier": -0.03}}}, {"hop": 4, "cell": 3, "between_sites_of": "Mo", "barrier_eV": {"r²SCAN": 0.87, "PBEsol": 0.82, "RPBE": 0.72}, "end_over_start_eV": {"r²SCAN": 0.22, "PBEsol": 0.02, "RPBE": 0.18}, "substitution_energy_eV": {"r²SCAN": 0.18, "PBEsol": 0.15, "RPBE": 0.16}, "binding_to_the_vacancy_eV": {"r²SCAN": -0.03, "PBEsol": -0.02, "RPBE": -0.03}, "activation_over_the_host's_own_atom_eV": {"r²SCAN": 0.15, "PBEsol": 0.13, "RPBE": 0.14}, "barrier_of_the_host's_own_atom_eV": {"r²SCAN": 0.75, "PBEsol": 0.71, "RPBE": 0.61}, "vacancy's_formation_energy_with_no_guest_eV": {"r²SCAN": 1.33, "PBEsol": 1.71, "RPBE": 1.27}, "log10_of_the_hop's_rate_per_s": {"100 °C": {"r²SCAN": 1.2, "PBEsol": 1.9, "RPBE": 3.2, "spread": 2.0}, "400 °C": {"r²SCAN": 6.6, "PBEsol": 7.0, "RPBE": 7.8, "spread": 1.2}}, "in_r²SCAN": {"with_no_vacancy": {"distance_from_the_site_Å": 0.0, "neighbours": {"C": {"count": 3, "shortest_Å": 2.18, "mean_Å": 2.32}, "Mo": {"count": 11, "shortest_Å": 2.56, "mean_Å": 2.9}}, "charge_e": 0.47, "volume_Å³": 15.0, "moment_μB": 0.0}, "at_the_start": {"neighbours": {"C": {"count": 3, "shortest_Å": 2.12, "mean_Å": 2.31}, "Mo": {"count": 10, "shortest_Å": 2.57, "mean_Å": 2.94}}, "charge_e": 0.6, "volume_Å³": 15.8, "moment_μB": 0.0, "atoms_near": "C 1.02 1.86 0.04; C -0.95 0.24 1.97; Mo 1.29 -2.16 0.54; C 1.89 -1.16 -1.35; Mo -0.70 2.09 -1.49; Mo -2.61 0.15 0.55; Mo 2.71 0.39 -0.37; Mo -1.55 -0.35 -2.44; Mo -1.07 -1.80 2.15; Mo -1.71 -2.48 -0.63; Mo -0.96 2.32 2.01; Mo 1.39 0.23 -2.94; Mo 0.54 -2.38 -2.21"}, "at_the_top": {"neighbours": {"C": {"count": 2, "shortest_Å": 2.0, "mean_Å": 2.03}, "Mo": {"count": 10, "shortest_Å": 2.57, "mean_Å": 3.02}}, "charge_e": 0.6, "volume_Å³": 17.5, "moment_μB": 0.0, "atoms_near": "C -1.58 -0.08 1.23; C 0.82 1.55 -1.07; Mo 0.67 -2.40 -0.63; Mo 2.33 -0.05 -1.45; Mo -1.44 2.06 1.18; Mo -1.48 -2.18 1.18; Mo -2.85 -0.17 -0.46; Mo -0.99 1.57 -2.34; Mo 2.10 2.10 0.53; Mo -0.54 0.15 3.16; C 1.59 -1.62 -2.47; Mo 0.99 -2.14 2.67; Mo 3.15 -1.54 0.73"}, "moving_most_across_the_top": "the guest", "at_the_end": {"neighbours": {"C": {"count": 4, "shortest_Å": 2.27, "mean_Å": 2.37}, "Mo": {"count": 10, "shortest_Å": 2.65, "mean_Å": 2.91}}, "charge_e": 0.66, "volume_Å³": 15.1, "moment_μB": 0.0}, "jump_Å": 2.55, "neighbours_left_behind": 7, "other_atoms_that_moved_over_1_Å": [], "band": [[0.0, 0.0], [0.5, 0.49], [1.1, 0.86], [1.5, 0.76], [2.0, 0.47], [2.3, 0.25], [2.5, 0.17]], "moved_with_spin": false, "rise_in_the_cell's_pressure_from_start_to_top_GPa": 0.66, "estimated_change_at_a_relaxed_volume_eV": {"barrier": 0.01}}}], "run_times": ["r²SCAN relaxations and elastic bands in our DFT code, for a hop into a vacancy, 4 runs (107 atoms): 26 to 34 s each on one H200.", "searches for lower electronic states, and single points in r²SCAN, PBEsol and RPBE, in our DFT code, 5 runs (107 to 108 atoms): 27 to 96 s each on one H200.", "a search for paths on the learned potential PET-MAD-S 1.6, 4 runs (107 atoms): 358 to 774 s each on 4 vCPUs (AMD EPYC, Intel Xeon).", "r²SCAN relaxations and elastic bands in our DFT code, for a hop into a vacancy, 4 runs (107 atoms): 23 to 35 s each on one H100.", "searches for lower electronic states, and single points in r²SCAN, PBEsol and RPBE, in our DFT code, 10 runs (107 to 108 atoms): 29 to 91 s each on one H100.", "r²SCAN relaxations in our DFT code, of a guest on the host's site, 4 runs (108 atoms): 111 to 379 s each on 8 vCPUs (AMD EPYC, Intel Xeon).", "r²SCAN relaxation of an element's crystal in our DFT code, 2 runs (1 atoms): 9 s each on 8 vCPUs (AMD EPYC).", "PBEsol relaxation of an element's crystal in our DFT code, 2 runs (1 atoms): 7 s each on 8 vCPUs (AMD EPYC).", "RPBE relaxation of an element's crystal in our DFT code, 2 runs (1 atoms): 6 to 8 s each on 8 vCPUs (AMD EPYC)."]}